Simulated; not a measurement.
{"formula": "C15H16N2O6", "space_group": "P2_1", "property": "orbital make-up of the electronic states", "method": {"name": "r²SCAN+rVV10, with Löwdin's projections of the states", "program": "our DFT code", "known_error": "In our tests on 61 crystals, our DFT code and VASP agreed within 0.05 eV on a centre and 1 point on a share nine times in ten, but another choice of orbitals often changes a share by 10 to 60% of itself, and typically moves a centre by 0.1 eV, or by 0.3 for an early metal's d and 0.7 for a metal's p."}, "notes": ["Our DFT code projects the states on free atoms' orbitals, made orthogonal by Löwdin's method, and our own script averages over energy, so counts and shares are approximate.", "A shell's centre is the mean energy of the middle 80% of its filled states, over all its element's atoms, and its marks are the means around their 10% and 90% points. Its count includes its share of the bonds, so a formally empty shell has one too.", "What a shell has below the lowest energy that is counted, as in the 2s bands of N, O and F, is left out, so its count can be short.", "Energies are from the valence-band top, and states are counted down to −12 eV. A shell may have gaps between its marks, so its centre is a mean and needn't be a level. Weight in a distant band can pull a mark far out, and the centre too.", "The shares of the highest filled and the lowest empty state are means over any states that are degenerate with them. Those within 0.3 eV can differ, since a flatter band nearby can outweigh that state.", "The rest of the states lies in shells that aren't named, such as most elements' outer s, or in no orbital, as between the atoms.", "The remaining notes are on the crystal's structure and ground state.", "In a crystal of molecules, the gap in r²SCAN+rVV10 was typically 35 to 45% narrower than by G₀W₀ in our tests."], "caution": "The crystal's structure or ground state is in some doubt; see the notes after the results.", "values": {"filled_shells": {"C 2p": {"electrons_per_atom": 2.6, "centre_eV": -5.1, "lower_mark_eV": -9.2, "upper_mark_eV": -1.2}, "H 1s": {"electrons_per_atom": 0.7, "centre_eV": -5.38, "lower_mark_eV": -9.4, "upper_mark_eV": -2.2}, "O 2p": {"electrons_per_atom": 4.5, "centre_eV": -3.83, "lower_mark_eV": -7.8, "upper_mark_eV": -0.8}, "N 2p": {"electrons_per_atom": 3.0, "centre_eV": -4.88, "lower_mark_eV": -9.6, "upper_mark_eV": -0.6}}, "shares_within_0.3_eV_of_the_valence_band_top_percent": {"O 2p": 59, "C 2p": 24, "N 2p": 11, "H 1s": 3, "the rest": 3}, "shares_within_0.3_eV_of_the_conduction_band_bottom_percent": {"C 2p": 51, "O 2p": 34, "H 1s": 4, "N 2p": 3, "the rest": 8}, "shares_of_the_highest_filled_state_percent": {"O 2p": 59, "C 2p": 24, "N 2p": 11, "H 1s": 3, "the rest": 3}, "shares_of_the_lowest_empty_state_percent": {"C 2p": 50, "O 2p": 33, "H 1s": 4, "N 2p": 3, "the rest": 9}}, "structure": {"cell": {"a": 7.497, "b": 8.691, "c": 10.814, "beta": 92.65}, "sites": [["C", "2a", 0.0139, 0, 0.3719], ["C", "2a", -0.0099, 0.3436, 0.6009], ["C", "2a", 0.0168, 0.4318, 0.0873], ["C", "2a", 0.0622, 0.5531, 0.7395], ["C", "2a", 0.0698, 0.2417, 0.6855], ["C", "2a", 0.1425, 0.4511, 0.8251], ["C", "2a", 0.1465, 0.2947, 0.7974], ["C", "2a", 0.1885, 0.3361, 0.1083], ["C", "2a", 0.2149, 0.5174, 0.9461], ["C", "2a", 0.2824, 0.3448, 0.235], ["C", "2a", 0.3507, 0.7877, 0.1846], ["C", "2a", 0.4344, 0.9844, 0.6862], ["C", "2a", 0.4736, 0.449, 0.0841], ["C", "2a", 0.5233, 0.722, 0.4335], ["C", "2a", 0.4808, 0.3792, 0.2147], ["H", "2a", 0.0393, 0.9691, 0.8265], ["H", "2a", 0.0682, 0.8029, 0.4865], ["H", "2a", 0.0584, 0.6752, 0.76], ["H", "2a", 0.0772, 0.0801, 0.4369], ["H", "2a", 0.0835, 0.8668, 0.9675], ["H", "2a", 0.0736, 0.1201, 0.6635], ["H", "2a", 0.1656, 0.2151, 0.084], ["H", "2a", 0.2234, 0.7964, 0.1329], ["H", "2a", 0.2104, 0.2144, 0.8622], ["H", "2a", 0.2977, 0.6178, 0.9299], ["H", "2a", 0.3374, 0.7537, 0.711], ["H", "2a", 0.3683, 0.8871, 0.2456], ["H", "2a", 0.397, 0.7429, 0.4766], ["H", "2a", 0.3832, 0.164, 0.5023], ["H", "2a", 0.4614, 0.7779, 0.1232], ["H", "2a", 0.5823, 0.8309, 0.4063], ["O", "2a", 0.0723, 0.565, 0.0222], ["O", "2a", 0.217, 0.3239, 0.3329], ["O", "2a", 0.3348, 0.6484, 0.2558], ["O", "2a", 0.3064, 0.9356, 0.6219], ["O", "2a", 0.4245, 0.7395, 0.7807], ["O", "2a", 0.4104, 0.0263, 0.9608], ["N", "2a", 0.3136, 0.4097, 0.0264], ["N", "2a", 0.4907, 0.6219, 0.328]], "relaxed_in": "r²SCAN+rVV10", "starting_structure": "a measured one from the Crystallography Open Database"}, "ground_state": {"method": "r²SCAN+rVV10", "program": "our DFT code", "energy_above_hull_meV_per_atom": 296, "magnetic_order": "none"}, "notes_on_the_results": {"notes": ["The remaining notes are on the crystal's structure and ground state.", "The crystal's relaxation moved far from the starting structure.", "Its volume ends 6% smaller and its cell's b ends 6% shorter than in the measured structure from which it began. The calculation leaves out thermal and zero-point expansion."]}, "run_times": {"this_property": ["Our DFT code, r²SCAN+rVV10 single point with density of states (78 atoms, 36 k-points, 280-point k-mesh for the density of states): 4.8 min on 16 vCPUs (Intel Xeon)."]}}